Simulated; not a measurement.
{"formula": "Mo2Fe3Ni", "space_group": "P6_3/mmc", "property": "orbital make-up of the electronic states", "method": {"name": "r²SCAN, with Löwdin's projections of the states", "program": "our DFT code", "known_error": "In our tests on 61 crystals, our DFT code and VASP agreed within 0.05 eV on a centre and 1 point on a share nine times in ten, but another choice of orbitals often changes a share by 10 to 60% of itself, and typically moves a centre by 0.1 eV, or by 0.3 for an early metal's d and 0.7 for a metal's p."}, "notes": ["Our DFT code projects the states on free atoms' orbitals, made orthogonal by Löwdin's method, and our own script averages over energy, so counts and shares are approximate.", "A shell's centre is the mean energy of the middle 80% of its filled states, over all its element's atoms, and its marks are the means around their 10% and 90% points. Its count includes its share of the bonds, so a formally empty shell has one too.", "Energies are from the Fermi level, and states are counted down to −12 eV, or −17 for Mo 4d. A shell may have gaps between its marks, so its centre is a mean and needn't be a level. Weight in a distant band can pull a mark far out, and the centre too.", "Densities of states are of both spins, and are converged to about 5%, except beside narrow peaks and in dips. Those at the Fermi level are averaged over about 0.1 eV, so beside a steep edge they take in its tail.", "The rest of the states lies in shells that aren't named, such as most elements' outer s, or in no orbital, as between the atoms. Most metals' empty p shells aren't projected on, so their neighbours' counts and shares take in part of that weight.", "The remaining notes are on the crystal's structure and ground state.", "r²SCAN puts the magnetic metals Cr, Fe and Co too low in energy beside many of their compounds, so one that has been made can seem unstable, most of all where that element is among its competing phases.", "r²SCAN can give a metal moments that are too large, or that the real one lacks, and can choose the wrong order."], "structure": {"cell": {"a": 4.693, "c": 7.893}, "sites": [["Mo", "4f", "1/3", "2/3", 0.0591], ["Fe", "6h", 0.8306, 0.6612, 0.25], ["Ni", "2a", 0, 0, 0]], "relaxed_in": "r²SCAN", "starting_structure": "a calculated one from the Alexandria database"}, "values": {"filled_shells": {"Mo 4d": {"electrons_per_atom": 5.4, "centre_eV": -2.47, "lower_mark_eV": -4.9, "upper_mark_eV": -0.4}, "Fe 3d": {"electrons_per_atom": 6.7, "centre_eV": -2.82, "lower_mark_eV": -4.9, "upper_mark_eV": -0.8}, "Ni 3d": {"electrons_per_atom": 8.8, "centre_eV": -2.32, "lower_mark_eV": -4.1, "upper_mark_eV": -0.6}}, "states_at_the_fermi_level_per_eV_per_atom": 1.06, "mean_states_per_eV_per_atom_in_ranges_from_the_fermi_level": {"−1.5 to 0 eV": 1.12, "−0.3 to 0 eV": 1.17, "0 to 0.3 eV": 0.84, "0 to 1.5 eV": 0.91}, "shares_at_the_fermi_level_percent": {"Fe 3d": 42, "Mo 4d": 35, "Ni 3d": 14, "the rest": 9}, "states_at_the_fermi_level_per_eV_per_atom_of_its_element": {"Mo 4d": 1.1, "Fe 3d": 0.89, "Ni 3d": 0.86}}, "ground_state": {"method": "r²SCAN", "program": "our DFT code", "energy_above_hull_meV_per_atom": 150, "magnetic_order": "antiferromagnetic"}, "notes_on_the_results": {"notes": ["Within 1.5 eV of the Fermi level the density of states, per eV and atom and averaged over about 0.1 eV, is highest (1.32) at −0.75 eV. Within 1.5 eV of the Fermi level it is lowest (0.68) at +0.80 eV."]}, "run_times": {"this_property": ["Our DFT code, r²SCAN single point with density of states (12 atoms, 405 k-points, 2,304-point k-mesh for the density of states, spin-polarised): 45 s on 16 vCPUs (AMD EPYC)."]}}